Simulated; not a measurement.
{"formula": "TiTaMo2", "space_group": "Fm-3m", "property": "relaxed structure and formation energy", "method": {"name": "r²SCAN", "program": "dft", "known_error": "On alloys and other crystals with few anions or none in our tests, it missed measured formation enthalpies by 0.05 eV per atom and volumes by 1.5% on average. Its competing phases and elements may have used any of our builds. Put on one zero, their energies agreed within 0.13 meV per atom in nine of ten, but about one magnetic run in fifty ended in another state."}, "notes": ["A learned potential took the relaxation's first steps, and DFT finished it. No distortion of lower symmetry was looked for, except any that an order of spins or orbitals brings, so the crystal may be unstable against one.", "The values with spin–orbit coupling rest on a further run, with no atom moved. All the others leave it out.", "The hull is built from a list of measured and predicted phases of these elements, in the same method. Most of those were relaxed by a learned potential and then loosely by DFT, which in a few left the potential's cell as it was.", "In our tests the cohesive energies of 22 transition metals missed by 0.4 eV per atom on average, and a compound carries its elements' errors in proportion.", "The states at the Fermi level are averaged over about 0.1 eV.", "The formation energy is relative to ω-Ti (lower in r²SCAN than its usual form), bcc Ta and bcc Mo.", "Our list of phases has no other structure of this formula, so none was compared."], "values": {"formation_energy_eV_per_atom": -0.105, "energy_above_hull_meV_per_atom": 56, "cohesive_energy_eV_per_atom": 6.08, "band_gap_eV": 0.0, "states_at_fermi_level_per_eV_per_atom": 1.19, "unenhanced_sommerfeld_coefficient_mJ_per_K2_per_mol_of_atoms": 2.81, "density_g_per_cm3": 10.79, "volume_Å3_per_atom": 16.19, "magnetic_order": "none", "formation_energy_with_spin_orbit_eV_per_atom": -0.106, "band_gap_with_spin_orbit_eV": 0.0, "states_at_fermi_level_with_spin_orbit_per_eV_per_atom": 1.19, "dimensions_of_bonding": 3, "is_polar": false, "nearest_neighbours_Å": {"Ta–Mo": 2.76, "Ti–Mo": 2.76}, "neighbours": {"Ti": "8 Mo at 2.76 Å and 6 Ta at 3.19 Å", "Ta": "8 Mo at 2.76 Å and 6 Ti at 3.19 Å", "Mo": "4 Ti at 2.76 Å, 4 Ta at 2.76 Å and 6 Mo at 3.19 Å"}, "lowest_mixture_of_other_formulas": [{"formula": "Ti2TaMo2", "space_group": "R-3m", "share_of_atoms": 0.536, "formation_energy_eV_per_atom": -0.137, "structure_is_from": "Alexandria"}, {"formula": "Ta2Mo3", "space_group": "I4/mmm", "share_of_atoms": 0.357, "formation_energy_eV_per_atom": -0.199, "structure_is_from": "Alexandria"}, {"formula": "TiMo2", "space_group": "I4/mmm", "share_of_atoms": 0.107, "formation_energy_eV_per_atom": -0.147, "structure_is_from": "OQMD"}], "energy_above_that_mixture_meV_per_atom": 56}, "structure": {"cell": {"a": 6.374}, "sites": [["Ti", "4a", 0, 0, 0], ["Ta", "4b", 0.5, 0.5, 0.5], ["Mo", "8c", 0.25, 0.25, 0.25]], "relaxed_in": "r²SCAN", "before_relaxation": {"source": "a calculated one from the Alexandria database", "space_group": "Fm-3m", "cell": {"a": 6.399}, "sites": [["Ti", "4a", 0, 0, 0], ["Ta", "4b", 0.5, 0.5, 0.5], ["Mo", "8c", 0.25, 0.25, 0.25]]}}, "notes_on_the_results": {"notes": ["The relaxed crystal is itself among the listed phases, one from Alexandria.", "No lower state came from starting with parallel or opposed spins. The first, coarse run had moments, which died in the relaxation."]}, "run_times": {"relaxation_and_ground_state": ["The learned potential PET-MAD, first guess at the structure, which DFT may not use (4 atoms): 12 s on 4 vCPUs (AMD EPYC).", "r²SCAN single point, 12 runs: from 5 s (4 atoms, 5×5×5 k-mesh, spin-polarised) to 12 s (8 atoms, 256 k-points, spin-polarised, light settings) on 4 vCPUs (AMD EPYC), summing to 86 s.", "r²SCAN relaxation, 3 runs (4 atoms): from 11 s to 13 s (both of those: 8×8×8 k-mesh, spin-polarised, 5 steps) on 4 vCPUs (AMD EPYC), summing to 35 s.", "r²SCAN single point with band energies (4 atoms, 9×9×9 k-mesh, bands at 132 k-points): 6 s on 4 vCPUs (AMD EPYC).", "r²SCAN single point with density of states (4 atoms, 13×13×13 k-mesh): 9 s on 4 vCPUs (AMD EPYC).", "r²SCAN+SOC single point with density of states (4 atoms, 13×13×13 k-mesh): 10 s on 16 vCPUs (AMD EPYC).", "Together these used 13 vCPU-minutes."]}}